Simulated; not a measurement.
{"formula": "C9H21Cl2N3OPt", "space_group": "P-1", "property": "effective masses", "method": {"name": "r²SCAN+rVV10 without spin–orbit coupling or phonons, as the bare bands' conductivity masses, averaged over each edge's carriers at 300 K", "program": "The DFT code and BoltzTraP2 26.3.1"}, "notes": ["A carrier's mass is the harmonic mean over directions.", "The distance to the next band is the least at one k-point, among the states within 0.1 eV of the edge.", "A density-of-states mass gives the effective density of states at 300 K, and can lie under the conductivity mass where a band isn't parabolic.", "Spin–orbit coupling on its heavy atoms can change the masses markedly.", "Values are capped at 50 mₑ. A heavier mass is only rough, and the interpolation's noise can make it far too light.", "Coordinates of k are in the reciprocal axes of the conventional cell.", "The remaining notes are on the crystal's structure and ground state.", "In a crystal of molecules, the gap in r²SCAN+rVV10 was typically 35 to 45% narrower than by G₀W₀ in our tests.", "With spin–orbit coupling a gap in r²SCAN+rVV10 is usually too narrow, so it needn't be nearer the real one than the gap without."], "caution": "Some of these results are doubtful; see the notes after them.", "structure": {"cell": {"a": 7.468, "b": 8.198, "c": 11.813, "alpha": 69.81, "beta": 83.62, "gamma": 85.17}, "sites": [["N", "2i", 0.0938, 0.2313, 0.3164], ["N", "2i", 0.2706, 0.8103, 0.5528], ["N", "2i", 0.3892, 0.8821, 0.9403], ["H", "2i", 0.034, 0.6118, 0.5279], ["H", "2i", 0.0443, 0.455, 0.0946], ["H", "2i", 0.0601, 0.3714, 0.8627], ["H", "2i", 0.1058, 0.4113, 0.6315], ["H", "2i", 0.1578, 0.4882, 0.2758], ["H", "2i", 0.1813, 0.2174, 0.2457], ["H", "2i", 0.1685, 0.2018, 0.3893], ["H", "2i", 0.2597, 1.0972, 0.9782], ["H", "2i", 0.1246, -0.0136, 0.9156], ["H", "2i", 0.221, 0.7209, 0.8177], ["H", "2i", 0.2346, 0.8421, 0.4661], ["H", "2i", 0.2189, 0.7131, 0.0717], ["H", "2i", 0.2928, 0.5167, 0.9167], ["H", "2i", 0.2944, 0.1187, 0.8214], ["H", "2i", 0.4464, 0.6327, 0.0581], ["H", "2i", 0.3974, 0.854, 0.5441], ["H", "2i", 0.3672, 0.571, 0.5412], ["H", "2i", 0.3907, 0.4124, 0.7478], ["H", "2i", 0.3875, 0.7923, 0.1297], ["H", "2i", 0.4894, 0.6114, 0.7192], ["H", "2i", 0.475, 0.0244, 0.2268], ["Pt", "2i", 0.0953, 0.9529, 0.6319], ["C", "2i", 0.035, 0.4187, 0.2842], ["C", "2i", 0.0484, 0.5137, 0.8365], ["C", "2i", 0.0922, 0.5511, 0.6146], ["C", "2i", 0.2345, 0.5816, 0.8305], ["C", "2i", 0.2601, 0.0298, 0.9127], ["C", "2i", 0.2791, 0.6171, 0.6058], ["C", "2i", 0.3599, 0.7467, 0.0569], ["C", "2i", 0.3603, 0.5522, 0.7273], ["C", "2i", 0.4775, 0.1346, 0.1409], ["O", "2i", 0.3659, 0.2593, 0.1236], ["Cl", "2i", 0.109, 0.8789, 0.2855], ["Cl", "2i", 0.3108, 0.1653, 0.5671]], "relaxed_in": "r²SCAN+rVV10", "starting_structure": "a measured one from the Crystallography Open Database"}, "values": {"electron_mass_mₑ": 4.5, "electron_masses_by_direction_mₑ": {"along b": 1.6, "normal to the bc plane": 22, "at 5° from the normal to the ab plane": "over 50"}, "electron_density_of_states_mass_mₑ": 5.6, "effective_density_of_conduction_states_at_300_K_per_cm3": 3.4e+20, "conduction_bottom_at": "zone-boundary point k = (0.5, 0, 0.5)", "distance_to_the_next_conduction_band_eV": 0.09, "hole_mass_mₑ": "over 50", "hole_masses_by_direction_mₑ": {"at 2° from a": "over 50", "at 7° from b": "over 50", "at 7° from the normal to the ab plane": "over 50"}, "hole_density_of_states_mass_mₑ": 20, "effective_density_of_valence_states_at_300_K_per_cm3": 2.2e+21, "valence_top_at": "zone-boundary point k = (0, 0.5, 0)", "distance_to_the_next_valence_band_eV": 0.34}, "ground_state": {"method": "r²SCAN+rVV10", "program": "dft", "energy_above_hull_meV_per_atom": 121, "magnetic_order": "none"}, "notes_on_the_results": {"notes": ["Electrons, whose edge lies at the zone-boundary point k = (0.5, 0, 0.5): 1.60 mₑ along b, 22.1 normal to the bc plane and 280 at 5° from the normal to the ab plane, with a harmonic mean of 4.46. Their density-of-states mass, with all bands and valleys, is 5.64 mₑ. At the edge's own wavevector, the next band lies 0.11 eV higher. Among the states within 0.1 eV of the edge, that vertical distance falls to about 0.09 eV.", "Holes, whose edge lies at the zone-boundary point k = (0, 0.5, 0): 160 mₑ at 2° from a, 1500 at 7° from b and 4400 at 7° from the normal to the ab plane, with a harmonic mean of 430. Their density-of-states mass, with all bands and valleys, is 19.8 mₑ. At the edge's own wavevector, the next band lies 0.38 eV lower. Among the states within 0.1 eV of the edge, that vertical distance falls to about 0.34 eV.", "HSE06 puts the valence top at zone-boundary point k = (0, 0, 0.5), so the holes' masses may differ from these.", "The remaining notes are on the crystal's structure and ground state.", "Its volume ends 7% smaller than in the measured structure from which it began. The calculation leaves out thermal and zero-point expansion."], "on_the_method": {"known_error": "We have no test on crystals of molecules or on bands as narrow as its electrons' and holes', whose masses depend strongly on the functional, and whose real carriers often hop as small polarons."}}, "run_times": {"this_property": ["r²SCAN+rVV10 single point with band energies, 6 runs (74 atoms, 18 k-points): from 7 s (bands at 1 k-point) to 69 s (bands at 320 k-points) on 16 vCPUs, summing to 3.8 min.", "BoltzTraP2, band interpolation and Boltzmann transport (74 atoms, 5 bands, 313 irreducible k-points): 5 s on 4 vCPUs (Intel Xeon).", "Together these used 61 vCPU-minutes."]}}